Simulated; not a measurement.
{"fragment": "NH2NH", "formula": "H3N2", "covered_by": "O*, 10 in the cell, or 9.8 a nm²", "face": "Ru(0001)", "about": "Part of a network of reactions for the thermal atomic layer deposition of Ru on itself. The slab was cut from the crystal at rev-vdW-DF2's lattice (a = 2.711, c = 4.276 Å), and is 6.4 Å thick, with its lowest 50% of atoms held. In rev-vdW-DF2's tests of this slab with Cl, CO and an adatom, a finer k-mesh than the energies' moved an energy of adsorption by up to 0.01 eV (0.5%), a wider cell (where the site was the same) by 0.01 eV (0.6%), and more held layers by 0.07 eV (3.3%), where the percentages are of those energies' mean size.", "method": "Plane-wave PAW DFT in our DFT code. rev-vdW-DF2 made the structures and vibrations, from starts that learned potentials proposed, and r²SCAN+rVV10, optB88-vdW and RPBE are single points on those structures. optB88-vdW is close kin to rev-vdW-DF2, so their agreement shows little. RPBE has no dispersion, so it binds large fragments too weakly, to the slab and to each other. A star marks what is adsorbed. Energies are electronic, with no zero-point energy unless they say so. PET-MAD ran with D3 dispersion. The slab is Ru64, with its lowest 32 atoms held, in a cell of 1.02 nm² by 22.5 Å, with a dipole correction. Its k-mesh is 2×2 shifted for structures and 3×3 shifted for energies, which are extrapolated from a Gaussian smearing of 0.2 eV. Each energy had a search for lower electronic states. rev-vdW-DF2's also tested for a magnet, and the other methods have spin only where it found one. In a bond or a structure the slab's atoms are marked (s) and the layer's (l), and z is from the slab's highest atom under the layer alone. Atoms count as bonded within 1.22 times the sum of their covalent radii plus 0.1 Å, and hollows of different stacking aren't told apart. Wavenumbers are with the slab held still, so by the reduced mass the stretch of a bond to one of its atoms is too low, by up to about half where that atom is much the lighter. The layer is held still too, so the stretch of a heavy atom's bond to one of its light atoms can be several times too low. The layer's copies are spectators, and whatever the equation names is added to them. Every structure has that same count, which stay whole on the slab but are arranged anew, and its energy is taken against the layer alone, as its own search arranged it, which needn't be the lowest way. What is added can squeeze the spectators into the rest of a small cell, which can cost more than on a wide face at this coverage. Only a metal atom that is added, bare or in a complex, may bond to spectators, and not if one of its ligands is their like. Any other bond to one counts as another species, and so as another step. Whether such a layer would form, or last at a process's temperature, isn't tested here.", "the_layer_alone_in_rev-vdW-DF2": {"copies_by_their_bonds": {"O to 3 Ru": 10}}, "known_errors": ["Against 9 binding energies of H, O and small molecules on Ru, Rh and Ir, derived from measurements, the mean absolute error was 0.33 eV (29% of the mean size) in rev-vdW-DF2, 0.49 (43%) in r²SCAN+rVV10, 0.33 (29%) in optB88-vdW and 0.29 (25%) in RPBE. In rev-vdW-DF2, all of them were too strong. RPBE's error is mostly that of NH₃ and two alkanes, which it binds too weakly or not at all. In rev-vdW-DF2, 7 differences between them of over 0.2 eV (0.61 on average) were 25% off, and 100% had the right sign. So rev-vdW-DF2 missed our pass mark (0.2 eV and 25%, with differences under 50% off and 85% right in sign). Trends between faces are barely tested. No measured case had a halogen, a precursor or a large ligand, or was on Mo or a compound.", "That check is of clean faces. Among spectators only two values were checked, water's binding among O on Ru and CO's barrier to burning among O on Rh (with 0.44 of a layer, against the measured 0.5), and the mean absolute error was 0.18 eV (20% of the mean size) in rev-vdW-DF2, 0.33 (37%) in r²SCAN+rVV10, 0.18 (21%) in optB88-vdW and 0.27 (30%) in RPBE. These are too few for a pass.", "A lower arrangement may exist. A fragment that is no step's reactant has seldom had such a start.", "Of 161 random states and tops on covered faces, a search twice as long from another seed found one lower by over 0.1 eV for 29 (18%), by 1.12 eV at most, and only a higher one for 25. It found one for 1 of the 2 that had none.", "In 14 random cases with no spin in the narrower cells, VASP's r²SCAN+rVV10 gave the saddles' heights over their two ends within 0.008 eV of this program's on average (1.0% of their mean size), and 0.04 eV at worst."], "search": "The learned potential PET-MAD relaxed 72 starts, and then 64 changes to the lowest. Another learned potential relaxed the lowest again. DFT relaxed 4 of the proposed structures.", "reaction": "2 NH3(g) → NH2NH* + 1.5 H2(g)", "its_energy_eV": {"covered": {"rev-vdW-DF2": 0.11, "r²SCAN+rVV10": 0.07, "optB88-vdW": 0.14, "RPBE": 1.25, "range": "1.18 eV, 301% of their mean size (0.07 eV without RPBE)", "signs": "agree"}, "clean": {"rev-vdW-DF2": 0.04, "r²SCAN+rVV10": 0.05, "optB88-vdW": 0.08, "RPBE": 1.09}}, "rise_from_the_clean_face_eV": {"rev-vdW-DF2": 0.07, "r²SCAN+rVV10": 0.01, "optB88-vdW": 0.06, "RPBE": 0.16, "range": "0.15 eV, of values near zero (0.06 eV without RPBE)", "signs": "too near zero to tell"}, "in_rev-vdW-DF2": {"bonded": "N to 2 Ru; N to 1 Ru", "bonded_on_the_clean_face": "N to 2 Ru; N to 1 Ru", "bonds_to_the_slab_Å": {"N1–Ru(s)": [2.08, 2.08], "N3–Ru(s)": [2.16]}, "own_bonds_Å": {"N1–H2": 1.03, "N1–N3": 1.45, "N3–H4": 1.03, "N3–H5": 1.03}, "bader_charge_e": -0.12, "bader_charges_e": {"N1": -0.66, "H2": 0.4, "N3": -0.68, "H4": 0.41, "H5": 0.41}, "work_function_eV": {"the_layer_alone": 6.38, "with_it": 5.25}, "wavenumbers_cm-1": "210 227 386 409 534 661 732 916 1051 1197 1299 1563 3266 3303 3359", "to_the_nearest_spectators_Å": ["H4–O(l) 2.84", "H5–O(l) 2.84", "N1–O(l) 2.92"], "structure_Å": "N1 0.00 0.00 1.59; H2 0.01 0.61 2.42; N3 0.00 -1.41 1.92; H4 -0.85 -1.68 2.44; H5 0.85 -1.68 2.44; Ru(s) -1.28 0.37 -0.01; Ru(s) 1.27 0.36 -0.02; Ru(s) 0.00 -1.92 -0.18; O(l) -2.62 -3.50 1.18; O(l) 2.62 -3.50 1.17; O(l) -2.64 1.18 1.19"}, "run_times": ["a search for a fragment's layers with the learned potential PET-MAD (82 atoms): 707 s on 16 vCPUs (AMD EPYC).", "anneals by molecular dynamics, and relaxations with a learned potential, and not DFT (74 atoms): 107 s on one shared H100.", "relaxations with a learned potential, and not DFT, 2 runs (74 to 79 atoms): 1 s each on one shared H100.", "rev-vdW-DF2 relaxation of a slab in our DFT code, 8 runs (74 to 79 atoms): 36 to 69 s each on 16 vCPUs (AMD EPYC).", "rev-vdW-DF2 single point on a slab in our DFT code, with a search for lower electronic states, 3 runs (74 to 79 atoms): 18 to 728 s each on 16 vCPUs (AMD EPYC, Intel Xeon).", "a search for a fragment's poses with the learned potential PET-MAD (69 atoms): 149 s on 16 vCPUs (AMD EPYC).", "a search for a fragment's poses among spectators with the learned potential PET-MAD (79 atoms): 243 s on 16 vCPUs (AMD EPYC).", "r²SCAN+rVV10 single point on a slab in our DFT code, with a search for lower electronic states, 2 runs (74 to 79 atoms): 125 to 170 s each on 16 vCPUs (AMD EPYC).", "optB88-vdW single point on a slab in our DFT code, with a search for lower electronic states, 2 runs (74 to 79 atoms): 40 to 60 s each on 16 vCPUs (AMD EPYC).", "RPBE single point on a slab in our DFT code, with a search for lower electronic states, 2 runs (74 to 79 atoms): 33 to 91 s each on 16 vCPUs (AMD EPYC, Intel Xeon).", "rev-vdW-DF2 force constants of an adsorbate by finite differences in our DFT code (79 atoms): 804 s on 16 vCPUs (Intel Xeon)."]}